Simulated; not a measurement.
{"material": "amorphous B₆₈Y₁₇P₁₅ oxide", "nominal_atomic_percent": {"B": 25.66, "O": 62.26, "P": 5.66, "Y": 6.42}, "how_its_cells_were_made": "The learned potential PET-MAD-S 1.6 cooled 6 melts of about 101 atoms (starting temperature 2800 to 3200 K) at 76 to 88 K/ps, with its pressure corrected to DFT's, to 45% of their starting temperature, and then to 300 K in a few ps. VASP, in r²SCAN+rVV10 without spin, then relaxed each glass's atoms and volume at 0 K. Springs kept the hot anions from pairing. So fast a quench leaves more disorder than a real glass has, and the composition may really crystallise or unmix.", "cell": "Number 4 of 6. One cell's values scatter about the glass's.", "atoms_in_the_cell": {"B": 25, "O": 63, "P": 6, "Y": 7}, "structure": {"method": "A learned potential's quench, last relaxed in r²SCAN+rVV10 by our DFT code.", "cubic_cell_side_angstrom": 10.661, "positions_angstrom": {"B": [[5.03, 0.87, 2.77], [5.26, 6.63, 8.61], [7.01, 9.09, 1.44], [6.92, 5.65, 7.14], [8.99, 6.88, 4.28], [6.94, 6.91, 2.73], [1.23, 9.99, 1.27], [10.28, 2.24, 6.86], [1.5, 5.06, 10.5], [10.65, 0.59, 2.37], [6.01, 5.21, 0.94], [8.55, 3.91, 7.04], [6.41, 5.5, 4.75], [3.83, 4.78, 7.93], [8.82, 8.49, 9.81], [6.34, 8.64, 9.78], [3.55, 3.07, 6.26], [10.0, 4.34, 0.16], [2.89, 6.23, 2.86], [9.51, 2.08, 0.93], [8.94, 1.11, 4.09], [9.09, 10.34, 0.52], [4.1, 4.27, 10.24], [2.52, 1.13, 2.95], [10.35, 6.63, 10.6]], "O": [[8.19, 9.73, 1.44], [6.07, 9.08, 0.46], [1.95, 7.31, 6.26], [0.58, 4.04, 10.35], [3.37, 8.69, 4.67], [6.24, 9.82, 8.87], [8.12, 9.75, 7.34], [3.47, 7.11, 2.09], [2.26, 2.5, 2.49], [6.46, 3.92, 1.32], [1.44, 0.24, 2.37], [0.84, 6.05, 7.97], [6.08, 6.57, 3.91], [4.07, 6.13, 8.13], [2.05, 9.23, 0.65], [2.2, 6.54, 4.07], [9.91, 3.62, 6.79], [5.83, 1.63, 1.87], [6.47, 2.14, 10.15], [9.49, 5.6, 0.23], [8.84, 1.11, 0.29], [9.14, 3.39, 0.64], [4.29, 3.07, 0.43], [2.16, 8.1, 8.71], [2.69, 2.0, 6.67], [5.19, 7.76, 9.38], [9.83, 5.81, 4.62], [8.33, 6.57, 3.04], [0.41, 1.92, 5.74], [10.46, 10.21, 1.23], [4.63, 2.9, 5.55], [1.82, 3.8, 4.59], [7.66, 2.91, 7.19], [7.03, 4.38, 4.34], [3.75, 0.66, 2.46], [5.05, 5.31, 10.66], [6.22, 0.62, 6.97], [8.37, 0.6, 5.2], [5.9, 8.77, 6.52], [9.97, 7.82, 10.16], [7.61, 7.94, 9.68], [1.05, 6.36, 0.12], [1.44, 10.44, 6.38], [6.09, 5.73, 6.07], [6.58, 6.26, 1.51], [2.38, 1.05, 4.41], [6.71, 8.38, 2.61], [8.71, 7.98, 4.95], [6.46, 6.04, 8.34], [2.88, 4.86, 2.57], [0.45, 4.33, 2.56], [10.44, 1.88, 1.85], [9.91, 1.43, 7.81], [10.61, 8.34, 7.43], [4.18, 3.88, 8.86], [5.68, 0.37, 3.85], [9.01, 9.86, 9.84], [2.82, 4.99, 10.46], [3.16, 4.35, 6.79], [9.98, 0.34, 3.58], [8.47, 2.3, 3.63], [0.81, 8.62, 4.4], [8.23, 5.23, 7.06]], "P": [[5.75, 2.63, 0.69], [1.79, 3.84, 3.07], [2.08, 7.96, 4.8], [6.59, 9.84, 7.33], [1.17, 7.54, 7.75], [1.77, 1.1, 5.8]], "Y": [[0.83, 5.19, 5.92], [5.5, 8.84, 4.41], [3.21, 7.55, 10.62], [9.85, 9.63, 5.8], [8.87, 4.36, 2.99], [7.94, 1.13, 8.72], [6.63, 2.13, 5.26]]}}, "density": {"method": "The volume that VASP's r²SCAN+rVV10 gave after the learned potential's quench.", "known_error": "It was 4% from the measured density (root mean square) in 45 oxide glasses and dense films.", "g_per_cm3": 2.86}, "thermal_conductivity": {"method": "Calculated by the harmonic theory of Allen and Feldman, in r²SCAN+rVV10 without spin, by our plane-wave PAW DFT code. That relaxed the cell's atoms again at its volume, to 0.003 eV/Å, and found its force constants by perturbation theory, at 500 eV and Γ. They were interpolated to 4×4×4 wavevectors, with the long-ranged forces of the Born charges. A mode's diffusivity sums its couplings to the others by the heat flux, and we gave that sum's delta function a Gaussian's standard deviation of 1.8 meV, which is four spacings of the lower half of the modes. The modes have Bose–Einstein statistics, and the structure is frozen at every temperature. Anharmonicity, the long free paths of sound waves, any electrons' heat and a film's interfaces are left out.", "known_error": "It usually reads low, and it failed its check on films. For about 55 bulk oxide glasses at room temperature, it gave a median 0.8 of the measured value, and 0.65 to 1.1 for eight in ten. About a quarter of those were measured as diffusivities, which we multiplied by our own heat capacities. For 19 oxide and nitride films the median was 0.8 too, but that range was 0.5 to 1.6, and it predicted the changes between one laboratory's films no better than assuming none. In–Zn and In–Ga–Zn oxides read 0.45 to 0.75, and no oxide of Hf or Zr could be checked. Other temperatures are nearly unchecked, and the cold values can be much lower still, as Si₃N₄'s was at 100 K.", "cautions": ["Some of these results are doubtful; see the notes after them."], "at_300_k_w_per_m_k": 0.657, "along_x_y_and_z_at_300_k_w_per_m_k": [0.641, 0.72, 0.608], "by_temperature_w_per_m_k": {"100 K": 0.354, "150 K": 0.462, "200 K": 0.542, "250 K": 0.605, "300 K": 0.657, "400 K": 0.736, "500 K": 0.792, "600 K": 0.831}, "notes_on_the_results": {"cautions": ["In this cell, some interpolated modes away from Γ are imaginary, and are left out."]}}, "dielectric_response": {"method": "Perturbation theory in r²SCAN+rVV10 by our DFT code, on a shifted 2×2×2 mesh, with the ions' part from the harmonic modes at Γ. One soft mode can dominate that part in a cell.", "known_error": "These weren't themselves checked against measurements. In 356 oxide cells both constants were a median 2% above those of a method in VASP, whose static constant erred by about 25% against measured oxides. That one was 1.6 to 1.8 times too high for five of nine films with much La or Zr, and only 0.4 to 0.6 of the four highest measured constants, those of Nb₂O₅, SrTa₂O₆, LaLuO₃ and a bismuth borate.", "electronic_dielectric_constant": 2.59, "static_dielectric_constant": 6.7, "mean_born_charges_e": {"B": 2.32, "O": -1.68, "P": 3.57, "Y": 3.75}}, "run_times": ["r²SCAN+rVV10 relaxation, perturbation theory with a field and Allen–Feldman sums in our DFT code (101 atoms): 403 s on 16 vCPUs (AMD EPYC)."]}